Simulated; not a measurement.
{"film": "amorphous In–Zn oxide (In:Zn = 2:1)", "defect": "an oxygen vacancy", "method": "Plane-wave PAW DFT in VASP 6.6.1, with the potentials In_d, Ga_d_GW, Zn, O and H, at 450 eV, in a periodic amorphous cell of about 72 metal atoms, made self-consistent at the one k-point (¼, ¼, ¼). Each run begins with a rough one in PBEsol, which in a charged cell gives a BRMIX warning, as it starts from neutral atoms. Every run is a single point at a structure that r²SCAN relaxed in our DFT code, in a cell that a learned potential had quenched. A defect's structure is a minimum from a search about one site. It needn't be the lowest there, nor its charge the stable one. The cell has one defect for about 100 O, and a uniform background cancels any charge. Its O are matched to the perfect film's by the least movement, which also names any vacant site, and a distance from the defect is from the nearest of that site and its H. The O K edge is the absorption of X-rays by one O's 1s electron, in the dipole approximation, as the mean of three polarisations. The cell is made self-consistent, without spin, with a whole 1s electron or half of one taken from that O and from the cell, in the meta-GGA r²SCAN or LAK. With that density held, the empty levels are found at four special k-points. A line's energy is its level, plus the cost in total energy of the whole hole in the same functional, plus one constant for each method, which puts crystalline ZnO's highest peak at 537.6 eV, the median of seven published spectra, which span 1.1 eV. Lines are Gaussians, 1 eV wide at half height, and there are no vibrations or excitations of a second electron. Everything is for 528 to 548 eV. The edge is where the cross-section first reaches 0.25 Mb, the mean energy is weighted by it, and a peak is a maximum that stands out by 3% of the highest. An initial-state shift is the depth of r²SCAN's 1s level with no hole, less the mean in the perfect cell. For that, the levels of the half of the atoms that lie furthest from the defect are aligned with the perfect cell's. The O is the hydroxyl's, or at a vacancy the one within 4 Å whose level the vacancy changes most, up or down. It's compared with the O at the same site of the perfect film. A film's spectrum would be the mean over all its O. The initial-state shifts aren't corrected for the charged defect's periodic images or background. In, Ga and Zn count as bonded to O within 2.65, 2.35 and 2.5 Å, and to H within 2.45, 2.2 and 2.25, and H to O within 1.3.", "film's_making": "The film is modelled by 8 cubic, periodic and stoichiometric cells of 168 atoms, with no surface and no hydrogen of their own. A learned potential cooled each from a melt, at 30 K/ps from 1,900 to 700 K, at no pressure. Most compositions were cooled more slowly, but those like this one then tend to crystallise. r²SCAN relaxed the cells to zero pressure, though a cube keeps a shear stress of about 1 GPa, and aged them: it put a vacancy (neutral, and +2) or a proton at each O, or a hydride beside each metal atom, relaxed, undid that and relaxed again, and kept any form that was over 0.04 eV lower with no O–O or metal–metal bond. A wider search can still find lower ones. A sputtered or ALD film isn't made so, and its structure may differ.", "known_errors": "At three sites in r²SCAN with a whole hole, a 3×3×3 mesh in place of the four k-points changed the cross-section by 1% on average, and moved the edge and peaks by at most 0.1 eV, though a faint peak can come or go. No larger cell was tried, and no second code has repeated a spectrum.", "lab_check": "Six measured peaks of crystalline β-Ga₂O₃, In₂O₃ and Mg(OH)₂ were compared with our nearest ones. On the scale that we had fixed beforehand, from the highest peaks of ZnO and MgO, r²SCAN's with a whole hole were 1.0 eV off on average, or 30% of the peaks' spacing, which misses our bar of 15%. That matched different peaks of MgO, so after seeing the spectra we set the scale here on ZnO alone. On it the miss is 0.5 eV (15%) with a whole hole in either functional, which is no fresh test. Half a hole does as well on the oxides, but gives no separate first peak in the hydroxide. The heights weren't checked, and we found no measured spectrum of a film like these or of a defect.", "series": "O K edges: oxygen vacancies in amorphous In–Zn oxide (In:Zn = 2:1)", "cell": {"name": "cell 4, site 144", "atoms_with_no_defect": "In48 Zn24 O96", "side_Å": 13.02, "film's_density_g/cm³": 6.48}, "charge": "+2", "metals_about_the_vacant_site_in_the_perfect_film": "InZn3", "atoms_within_4_Å_of_the_defect_or_described_below,_by_their_numbers_in_this_cell,_xyz_in_Å": "the vacant site: 0.00 0.00 0.00; O 147: 1.57 -0.30 0.16; Zn 58: 0.75 -0.40 -1.64; Zn 48: 1.09 1.56 0.70; In 32: 1.02 -1.80 1.67; Zn 57: -1.85 -1.45 -1.30; O 84: 0.09 2.73 -0.52; O 97: -0.23 -2.24 -1.68; O 98: -0.29 0.90 -2.69; O 120: -0.99 -1.30 2.43; O 152: 0.00 2.26 2.31; O 78: -2.86 1.55 -0.08; In 42: -1.66 2.23 -1.71; In 29: -0.52 0.56 3.36; O 145: -3.04 -1.65 0.13; O 162: 1.46 -0.42 3.22; O 86: 0.98 -3.56 0.58; O 90: 1.97 -0.97 -3.03; Zn 69: 3.72 -0.51 -0.01; O 128: -2.89 -0.26 -2.39; In 5: -3.14 -0.71 1.98; O 81: 2.70 1.98 1.87", "about_this_form": ["A wider search in r²SCAN has since found a lower form at this site and charge."], "O": "atom 147", "is": "the most changed O within 4 Å", "neighbours_(and_how_many_O_each_metal_has)": "Zn at 1.98 Å (4 O), Zn at 2.00 Å (4 O), Zn at 2.16 Å (4 O), In at 2.20 Å (5 O)", "from_the_defect_Å": 1.61, "in_the_perfect_film": "Zn at 1.94 Å (4 O), In at 2.15 Å (6 O), Zn at 2.21 Å (5 O), In at 2.23 Å (5 O)", "moved_from_there_Å": 1.47, "initial-state_shift_in_r²SCAN_eV": 0.81, "of_which_the_change_from_the_perfect_film_eV": 0.81, "absorption_in_the_perfect_film": {"cross-section_in_Mb_at_every_0.5_eV_from_528_eV": {"r²SCAN, whole hole": "0.00 0.00 0.00 0.00 0.01 0.03 0.12 0.30 0.58 0.91 1.01 0.93 0.85 0.73 0.62 0.55 0.55 0.61 0.62 0.64 0.71 0.67 0.57 0.56 0.56 0.53 0.45 0.41 0.45 0.50 0.53 0.47 0.38 0.34 0.34 0.35 0.36 0.35 0.35 0.35 0.36", "r²SCAN, half a hole": "0.00 0.00 0.00 0.01 0.03 0.08 0.18 0.33 0.60 0.91 1.05 1.03 0.97 0.87 0.74 0.66 0.68 0.69 0.67 0.77 0.86 0.78 0.75 0.75 0.71 0.61 0.51 0.51 0.56 0.64 0.63 0.53 0.45 0.41 0.42 0.42 0.41 0.40 0.40 0.40 0.40", "LAK, whole hole": "0.00 0.00 0.00 0.00 0.01 0.04 0.14 0.34 0.64 0.96 1.01 0.89 0.80 0.68 0.59 0.52 0.52 0.58 0.60 0.63 0.68 0.63 0.55 0.55 0.55 0.51 0.43 0.39 0.44 0.49 0.51 0.46 0.37 0.33 0.33 0.35 0.36 0.36 0.35 0.35 0.35"}, "peaks_in_eV_(and_Mb)": {"r²SCAN, whole hole": "532.9 (1.02), 538.1 (0.71), 542.9 (0.53)", "r²SCAN, half a hole": "533.1 (1.05), 536.2 (0.70), 537.9 (0.86), 542.7 (0.65)", "LAK, whole hole": "532.8 (1.02), 538.0 (0.68), 542.9 (0.51)"}, "edge_eV": {"r²SCAN, whole hole": 531.39, "r²SCAN, half a hole": 531.27, "LAK, whole hole": 531.3}, "mean_energy_eV": {"r²SCAN, whole hole": 538.38, "r²SCAN, half a hole": 538.48, "LAK, whole hole": 538.34}}, "absorption_with_the_defect": {"cross-section_in_Mb_at_every_0.5_eV_from_528_eV": {"r²SCAN, whole hole": "0.00 0.00 0.00 0.00 0.00 0.01 0.04 0.14 0.33 0.58 0.85 1.05 1.10 1.10 1.07 1.05 0.88 0.73 0.77 0.76 0.59 0.48 0.47 0.44 0.40 0.35 0.35 0.37 0.36 0.32 0.30 0.30 0.31 0.33 0.34 0.34 0.35 0.36 0.36 0.38 0.40", "r²SCAN, half a hole": "0.00 0.00 0.00 0.00 0.01 0.04 0.10 0.23 0.36 0.52 0.75 0.95 1.09 1.17 1.24 1.23 1.09 1.05 1.09 0.94 0.75 0.70 0.66 0.58 0.51 0.47 0.48 0.47 0.41 0.36 0.35 0.36 0.38 0.39 0.38 0.38 0.38 0.39 0.41 0.42 0.44", "LAK, whole hole": "0.00 0.00 0.00 0.00 0.00 0.02 0.06 0.16 0.38 0.64 0.90 1.07 1.08 1.06 1.02 0.97 0.81 0.69 0.75 0.73 0.56 0.46 0.45 0.43 0.39 0.35 0.34 0.35 0.34 0.31 0.28 0.29 0.31 0.33 0.34 0.33 0.34 0.34 0.35 0.37 0.39"}, "peaks_in_eV_(and_Mb)": {"r²SCAN, whole hole": "534.1 (1.10), 537.2 (0.79)", "r²SCAN, half a hole": "535.2 (1.25), 536.9 (1.09)", "LAK, whole hole": "533.8 (1.09), 537.2 (0.77)"}, "edge_eV": {"r²SCAN, whole hole": 531.82, "r²SCAN, half a hole": 531.59, "LAK, whole hole": 531.73}, "mean_energy_eV": {"r²SCAN, whole hole": 538.09, "r²SCAN, half a hole": 538.22, "LAK, whole hole": 538.01}}, "change_from_the_perfect_film_eV": {"edge": {"r²SCAN, whole hole": 0.43, "r²SCAN, half a hole": 0.31, "LAK, whole hole": 0.42}, "mean energy": {"r²SCAN, whole hole": -0.29, "r²SCAN, half a hole": -0.26, "LAK, whole hole": -0.33}}, "run_times": ["r²SCAN ground state, with core levels and field gradients, in VASP, 2 runs (167 to 168 atoms): 661 to 707 s each on 16 vCPUs (AMD EPYC, Intel Xeon).", "r²SCAN single point with a core hole, and its absorption at that density, in VASP, 2 runs (167 to 168 atoms): 2,264 to 2,389 s each on 16 vCPUs (AMD EPYC, Intel Xeon).", "r²SCAN single point with half a core hole, and its absorption at that density, in VASP, 2 runs (167 to 168 atoms): 2,061 to 2,419 s each on 16 vCPUs (AMD EPYC, Intel Xeon).", "LAK single point with a core hole, and its absorption at that density, in VASP, 2 runs (167 to 168 atoms): 1,961 to 2,292 s each on 16 vCPUs (Intel Xeon).", "LAK ground state, with core levels and field gradients, in VASP, 2 runs (167 to 168 atoms): 498 to 789 s each on 16 vCPUs (Intel Xeon)."]}